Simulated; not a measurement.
{"formula": "YPd2In3", "space_group": "Immm", "property": "relaxed structure and formation energy", "method": {"name": "r²SCAN", "program": "dft", "known_error": "On alloys and other crystals with few anions or none in our tests, it missed measured formation enthalpies by 0.05 eV per atom and volumes by 1.5% on average. Its competing phases and elements may have used any of our builds. Put on one zero, their energies agreed within 0.13 meV per atom in nine of ten, but about one magnetic run in fifty ended in another state."}, "notes": ["A learned potential took the relaxation's first steps, and DFT finished it. No distortion of lower symmetry was looked for, except any that an order of spins or orbitals brings, so the crystal may be unstable against one.", "The hull is built from a list of measured and predicted phases of these elements, in the same method. Most of those were relaxed by a learned potential and then loosely by DFT, which in a few left the potential's cell as it was.", "In our tests the cohesive energies of 22 transition metals missed by 0.4 eV per atom on average, and a compound carries its elements' errors in proportion.", "The states at the Fermi level are averaged over about 0.1 eV.", "A label such as Pd1 counts that element's sites, in the structure's order.", "The formation energy is relative to hcp Y (ferromagnetic in r²SCAN, unlike the real metal; the moments lower that metal by about 40 meV per Y atom), fcc Pd (ferromagnetic in r²SCAN, unlike the real metal; the moments lower that metal by about 10 meV per Pd atom) and tetragonal In.", "Our list of phases has no other structure of this formula, so none was compared."], "structure": {"cell": {"a": 4.044, "b": 9.001, "c": 14.186}, "sites": [["Y", "4i", 0, 0, 0.3735], ["Pd", "4g", 0, 0.3484, 0], ["Pd", "4j", 0.5, 0, 0.2064], ["In", "4h", 0, 0.3459, 0.5], ["In", "8l", 0, 0.2055, 0.1728]], "relaxed_in": "r²SCAN", "before_relaxation": {"source": "a calculated one from the Alexandria database", "space_group": "Immm", "cell": {"a": 4.137, "b": 8.978, "c": 14.251}, "sites": [["Y", "4i", 0, 0, 0.3742], ["Pd", "4g", 0, 0.3486, 0], ["Pd", "4j", 0.5, 0, 0.2083], ["In", "4h", 0, 0.3446, 0.5], ["In", "8l", 0, 0.205, 0.1731]]}}, "values": {"formation_energy_eV_per_atom": -0.651, "energy_above_hull_meV_per_atom": 64, "cohesive_energy_eV_per_atom": 3.9, "band_gap_eV": 0.0, "states_at_fermi_level_per_eV_per_atom": 0.49, "unenhanced_sommerfeld_coefficient_mJ_per_K2_per_mol_of_atoms": 1.16, "density_g_per_cm3": 8.31, "volume_Å3_per_atom": 21.51, "magnetic_order": "none", "dimensions_of_bonding": 3, "is_polar": false, "nearest_neighbours_Å": {"Pd–In": 2.67, "Y–Pd": 3.03}, "neighbours": {"Y": "6 Pd (4 at 3.03 and 2 at 3.11 Å), 8 In (2 at 3.39, 4 at 3.40 and 2 at 3.59 Å) and 1 Y at 3.59 Å", "Pd1": "4 In (2 at 2.67 and 2 at 2.77 Å), 1 Pd at 2.73 Å and 4 Y at 3.03 Å", "Pd2": "8 In (4 at 2.78, 2 at 3.16 and 2 at 3.24 Å) and 2 Y at 3.11 Å", "In1": "4 Pd (2 at 2.67 and 2 at 3.24 Å), 5 In (1 at 2.77 and 4 at 3.21 Å) and 2 Y at 3.59 Å", "In2": "4 Pd (1 at 2.77, 2 at 2.78 and 1 at 3.16 Å), 4 In (2 at 3.09 and 2 at 3.21 Å) and 3 Y (1 at 3.39 and 2 at 3.40 Å)"}, "lowest_mixture_of_other_formulas": [{"formula": "YPdIn2", "space_group": "I4mm", "share_of_atoms": 0.556, "formation_energy_eV_per_atom": -0.771, "structure_is_by_analogy": true}, {"formula": "Pd2In3", "space_group": "P-3m1", "share_of_atoms": 0.278, "formation_energy_eV_per_atom": -0.556, "structure_is_from": "the Materials Project"}, {"formula": "YPd3In2", "space_group": "Pnma", "share_of_atoms": 0.167, "formation_energy_eV_per_atom": -0.791, "structure_is_by_analogy": true}], "energy_above_that_mixture_meV_per_atom": 64}, "notes_on_the_results": {"notes": ["No lower state came from starting with parallel spins."]}, "run_times": {"relaxation_and_ground_state": ["The learned potential PET-MAD, first guess at the structure, which DFT may not use (12 atoms): 13 s on 4 vCPUs (Intel Xeon).", "r²SCAN single point, 4 runs (12 atoms): from 14 s (135 k-points, light settings) to 25 s (135 k-points, spin-polarised, light settings) on 4 vCPUs (AMD EPYC), summing to 75 s.", "r²SCAN single point (12 atoms, 400 k-points): 8 s on 16 vCPUs (Intel Xeon).", "r²SCAN relaxation, 2 runs (12 atoms, 6 steps): 13 s (144 k-points) and 20 s (400 k-points) on 16 vCPUs (AMD EPYC).", "r²SCAN single point with band energies (12 atoms, 216 k-points, bands at 160 k-points): 18 s on 16 vCPUs (AMD EPYC).", "Together these used 22 vCPU-minutes."]}}